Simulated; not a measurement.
{"defect": "interstitial H", "place": "6.1 Å from the electrode's outer plane at interface 1, in the amorphous HfO₂", "stack": "amorphous HfO₂ between TiN(001) electrodes with 5.2 more O per nm²", "series": ["Interstitial H, in a stack of amorphous HfO₂ between TiN(001) electrodes with 5.2 more O per nm², by its depth"], "model": "The clean cell has 301 atoms and an area of 116 Å², with sides of 10.8 and 10.8 Å. It repeats the electrode and the oxide with no vacuum, so it's a shorted capacitor with two interfaces, whose outer planes of metal are 20.0 Å apart. The electrode is 5 atomic planes of rock-salt TiN(001). It has r²SCAN's lattice. The oxide has 6 O atoms beyond its formula for each interface. So thin a glass lies partly in layers along the electrodes. In r²SCAN this glass's bands lie about 0.3 eV higher in its middle than near its faces, which a charged defect feels, and which the given edges average out. The learned potential PET-MAD melted the oxide and cooled it over 19 ps to its bulk's density, with springs that kept the electrode whole and the layers from mixing. r²SCAN took the lowest of 3 such stacks, tried 14 local disturbances on it (none of the last round lowered it by over 0.06 eV), and relaxed its atoms and period. It is one model, and a real interface has many structures. A barrier comes from a straight line through the oxide's inner potentials, extended towards the metal, though in a glass they can bend. ", "method": "Plane-wave PAW DFT, with waves that fade out about a cutoff of 510 eV and end at 561, a shifted 2×2×1 k-mesh and 0.2 eV of Gaussian smearing, extrapolated to none. The meta-GGA r²SCAN and the screened hybrid HSE06 each relaxed all the atoms, and the meta-GGA LAK is a single point on r²SCAN's structures. Each functional's last run had a search for lower electronic states, and a free spin unless a note says otherwise. A hybrid gives the oxide the widest gap of these, and is the least suited to the metal. The learned potential PET-MAD relaxed 28 starts at this site. r²SCAN relaxed 4 of the resulting forms, and then the lowest with its ions moved as for a higher and a lower charge. HSE06 began from r²SCAN's lowest, from any near rival of another charge, and with those moves if a level lay near the Fermi level. Before r²SCAN's lowest form was chosen, another learned potential relaxed 64 distortions of the best so far, and r²SCAN relaxed 3 of the new forms that it gave. The lattice is the clean stack's. Every formation energy includes r²SCAN's step to a 4×4×1 mesh, which is +0.07 eV. The oxide's band edges are its bulk's in the same functional, lined up by the potential at its inner atoms. A glass's lie in the tails of its bands. The cell is neutral, so any charge on the defect comes from the electrodes, whose Fermi level sets it. Every value is for this cell's 8.6 × 10¹³ defects per cm², with no correction to a lone defect. Inside the oxide that density favours smaller charges, lowers a positive defect's levels and raises a negative one's. No value has vibrations or temperature.", "known_errors": "Against 10 measured barriers for electrons, in stacks with stoichiometric interfaces, HSE06 was 1.34 eV off on average (42% of their size), mostly too low. That failed our check, as it did no better between like cases than predicting no change. Against 8 measured barriers for electrons, in stacks with oxidised interfaces, HSE06 was 0.80 eV off on average (25% of their size), mostly too low. That failed our check, as it did no better between like cases than predicting no change. A defect's shift of the barrier had the measured sign in 9 of 9 cases in HSE06, as a median over sites, though 7 of those medians were under 0.1 eV. No formation energy or size of a shift was checked. Where this model's barriers differ from a real gate's, a defect inside the oxide can take another charge there, and its energy differs by about its charge times that. In r²SCAN, doubling the cell's area (at one k-point) lowered the formation energies of charged defects inside the oxide by 0.07 to 0.21 eV in HfO₂ (four cases, averaging 3.5% of their mean size) and by 0.4 to 0.5 eV in SiO₂ (three, 23%). It moved two in amorphous Al₂O₃ by −0.1 and +0.7 eV, the second of which had rebuilt the small cell's glass, and two at an interface by up to 0.06 eV. A harder search, from other random starts, agreed within 0.02 eV in 22 of 23 sampled cases, and lowered one O vacancy in a glass by 1.4 eV (23%). Both used only PET-MAD. Further starts from another learned potential lowered 5 of 50 cases by over 0.1 eV, by a median of 0.4 eV (19%) and up to 4.8, and the method says whether this case had those. No search annealed, so a lower form can still be missed, above all in a glass.", "notes": ["In HSE06 and r²SCAN the bonding also changed over 5 Å from the defect (5 bonds), which is particular to this model, and the bands' shifts include that dipole. Atoms there moved by up to 2.5 Å, so in another cell the energy could differ by half an eV or more.", "Only places within 3 to 4 Å of one void were tried, and in a glass a search from 1 Å away has ended half an eV apart."], "conventions": "A formation energy exchanges atoms with H₂ molecules. Edges and peaks count from the Fermi level, and the near atoms' places from the defect, with z rising through the oxide from interface 1 to 2. The barrier runs from the Fermi level to the oxide's conduction edge, and HSE06's is for its own relaxed stack. The bands' shift fades towards a far electrode because the two are shorted. A peak is one in the density of Kohn–Sham states on the oxide's atoms near the defect, between −5 and +2.8 eV, and isn't a charge transition level. An orbital of both spins that lay wholly on those atoms would count as two states. The defect's charge state counts from the clean site, and is inferred from the count of electrons, the spin and the electrode's gain of Bader electrons, where those agree. Other charge states are given if they were found within 0.7 eV in r²SCAN, or 0.35 in HSE06. The electrode's gain is a tenth to four fifths of the charge, since the oxide's polarisation offsets part of it, and its outer layer can take part.", "formation_energy_eV": {"HSE06": -0.42, "LAK": -0.2, "r²SCAN": -0.36}, "inferred_charge_state": {"HSE06": "+1", "LAK": "+1", "r²SCAN": "+1"}, "agreement_of_the_functionals": {"formation_energy": "the same sign in all, with a spread of 0.22 eV, or 67% of its mean size"}, "relaxed_structure": {"HSE06": {"bonds_angstrom": {"H302": {"O170": 0.98}}, "new_bonds_between_host_atoms_angstrom": {"N120–Hf201": 2.55, "O132–Hf201": 2.11, "O142–Hf164": 2.08, "O149–Hf160": 2.06, "Hf154–O268": 2.78, "Hf176–O223": 2.04, "Hf176–O268": 2.05, "Hf191–O292": 2.03, "Hf201–O286": 1.99, "Hf201–O291": 2.42, "O239–Hf270": 2.5, "Hf266–O268": 1.98, "Hf280–O292": 2.06}, "broken_bonds_angstrom": {"O135–Hf201": 3.8, "O142–Hf201": 3.39, "O149–Hf266": 4.2, "Hf154–O292": 3.45, "Hf160–O286": 3.71, "Hf164–O220": 3.16, "Hf176–O216": 2.84, "Hf176–O219": 3.22, "Hf191–O268": 4.62, "Hf201–O268": 3.64, "Hf211–O253": 2.88, "O268–Hf280": 4.67}, "largest_move_of_a_host_atom_angstrom": {"within 5 Å": 3.17, "beyond": 2.53}, "near_atoms_angstrom": {"H302": [0.0, 0.0, 0.0], "O170": [-0.05, -0.16, 0.97], "O268": [0.32, 0.31, -1.72], "O219": [-2.72, 0.21, -0.08], "O197": [0.1, 2.52, 1.08], "Hf238": [-2.03, -0.13, 1.84], "Hf147": [0.89, -2.14, 1.5], "O214": [1.27, 0.79], "Hf208": [1.11, 1.2], "O277": [2.54, -1.52, 0.45], "O165": [-0.88, -2.77, 0.71], "Hf154": [1.47, 2.57, -0.57], "Hf176": [-1.19, 1.25, -2.72], "Hf266": [1.73, -0.73, -2.65], "O251": [1.47, -0.74, 3.0], "O149": [-0.12, 2.94, -1.79], "O286": [-0.39, -2.79, -2.13]}}, "r²SCAN": {"bonds_angstrom": {"H302": {"O170": 0.98}}, "new_bonds_between_host_atoms_angstrom": {"N120–Hf201": 2.51, "O132–Hf201": 2.1, "O142–Hf164": 2.11, "O149–Hf160": 2.03, "Hf154–O268": 2.75, "Hf176–O223": 2.14, "Hf176–O268": 2.06, "Hf191–O292": 2.03, "Hf201–O286": 1.99, "Hf201–O291": 2.37, "Hf266–O268": 1.98, "Hf280–O292": 2.07}, "broken_bonds_angstrom": {"O135–Hf201": 3.81, "O142–Hf201": 3.32, "O149–Hf266": 4.2, "Hf154–O292": 3.42, "Hf160–O286": 3.78, "Hf164–O220": 3.17, "Hf176–O219": 2.89, "Hf191–O268": 4.65, "Hf201–O268": 3.66, "O268–Hf280": 4.65}, "largest_move_of_a_host_atom_angstrom": {"within 5 Å": 3.14, "beyond": 2.51}}}, "other_minima_without_the_electronic_search": {"HSE06": [{"eV_higher": 0.5, "bonded_to": "one O"}], "r²SCAN": [{"eV_higher": 0.19, "bonded_to": "one O"}, {"eV_higher": 0.31, "bonded_to": "one O"}, {"eV_higher": 0.45, "bonded_to": "one O"}, {"eV_higher": 0.86, "bonded_to": "one O"}, {"eV_higher": 2.32, "bonded_to": "two Hf"}]}, "electrons": {"HSE06": {"oxide_edges_nearest_the_defect_in_the_clean_stack_eV": {"conduction": 2.75}, "those_edges_as_the_layer_of_defects_shifts_them_eV": {"conduction": 2.75}, "peaks_that_it_adds_in_that_gap": "none found", "bader_electrons_gained_by_the_electrode": 0.46, "bader_charges": {"H302": 0.64, "O170": -1.37}, "their_changes_from_the_clean_stack": {"O170": -0.02}, "spin_on_the_near_atoms_muB": 0.0, "shift_of_the_oxide's_bands_eV_by_distance_from_that_interface": {"4 Å": 0.08, "8 Å": 0.0, "11 Å": -0.02, "13 Å": -0.02, "16 Å": -0.03}}, "LAK": {"oxide_edges_nearest_the_defect_in_the_clean_stack_eV": {"conduction": 2.49}, "those_edges_as_the_layer_of_defects_shifts_them_eV": {"valence": -2.11, "conduction": 2.48}, "peaks_that_it_adds_in_that_gap": "none found", "bader_electrons_gained_by_the_electrode": 0.47, "bader_charges": {"H302": 0.63, "O170": -1.37}, "their_changes_from_the_clean_stack": {"O170": -0.02}, "spin_on_the_near_atoms_muB": 0.0, "shift_of_the_oxide's_bands_eV_by_distance_from_that_interface": {"4 Å": 0.02, "8 Å": -0.05, "11 Å": -0.08, "13 Å": -0.06, "16 Å": -0.05}}, "r²SCAN": {"those_edges_as_the_layer_of_defects_shifts_them_eV": {"valence": -2.03, "conduction": 2.42}, "peaks_that_it_adds_in_that_gap": "none found", "bader_electrons_gained_by_the_electrode": 0.46, "bader_charges": {"H302": 0.63, "O170": -1.35}, "their_changes_from_the_clean_stack": {"O170": -0.03}, "spin_on_the_near_atoms_muB": 0.0, "shift_of_the_oxide's_bands_eV_by_distance_from_that_interface": {"4 Å": 0.01, "8 Å": -0.05, "11 Å": -0.07, "13 Å": -0.06, "16 Å": -0.05}}}, "run_times": ["search of the defect's forms with the learned potential PET-MAD (302 atoms): 344 s on 16 vCPUs (AMD EPYC).", "relaxation with r²SCAN (301 atoms): 154 s on 16 vCPUs (AMD EPYC).", "single point with r²SCAN, 2 runs (301 atoms): 286 to 718 s each on 32 vCPUs (AMD EPYC).", "relaxation with r²SCAN, 4 runs (302 atoms): 386 to 3,073 s each on 32 vCPUs (AMD EPYC, Intel Xeon).", "relaxation with r²SCAN, 6 runs (301 to 302 atoms): 27 to 65 s each on one H100.", "relaxations with a learned potential, and not DFT (302 atoms): 17 s on one shared H100.", "single point with r²SCAN, 4 runs (302 atoms): 21 to 59 s each on one H100.", "single point with HSE06, 2 runs (301 atoms): 248 to 254 s each on one H200.", "relaxation with HSE06 (301 atoms): 49 s on one H200.", "relaxation with HSE06, 4 runs (301 to 302 atoms): 48 to 92 s each on one H100.", "single point with HSE06, 2 runs (302 atoms): 267 to 277 s each on one H100.", "single point with LAK (301 atoms): 704 s on 32 vCPUs (AMD EPYC).", "single point with LAK, 3 runs (302 atoms): 59 to 62 s each on one H100."]}